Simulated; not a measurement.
{"property": "hyperfine couplings of a paramagnetic defect, as ESR and ENDOR would see them", "host": "α-quartz SiO₂", "formula": "SiO2", "defect": "Al on a site of Si next to an interstitial H", "symbol": "Al_Si–H_i", "charge": 1, "spin_S": "1/2", "method": "Every coupling is calculated by DFT, and not measured, in the plane-wave PAW program VASP 6.6.1 (a patched build), with the tensors as in Szász, Hornos, Marsman and Gali (Phys. Rev. B 88, 075202). Each is under its method's name: the screened hybrid HSE06; DD-PBE0, an unscreened hybrid with a share of 1/ε∞ = 0.417 of exact exchange (with ε∞ from r²SCAN in our DFT code); the meta-GGA r²SCAN; or the GGA PBEsol. With less exact exchange a trapped carrier tends to spread further. The cell has 144 sites, on r²SCAN's lattice from our DFT code, with the Γ point alone, a cutoff of 400 eV and the PAW files Al_GW, H, O and Si_GW. The starting structure and the spin came from an earlier search over sites, shapes and spins, in r²SCAN and HSE06 in our DFT code. HSE06 relaxed it at that spin, aiming at forces under 0.05 eV/Å. Each method was then made self-consistent at that one structure and spin, from HSE06's orbitals. The contact term includes VASP's perturbative term for the core's polarisation at O, which VASP finds with a GGA's potential in every method. It leaves out the frozen core's polarisation at Al and Si. The calculation is scalar-relativistic, with no spin–orbit coupling, and so has no g shift and no orbital term. It has no vibrations either. Nuclear spins, moments and abundances are from EasySpin's table, after Stone (IAEA INDC(NDS)-0658 and 0650).", "lab_check": "For nuclei other than transition-metal guests' own, the method passed its check against 73 measured couplings of 45 centres: HSE06's median error in a coupling's size was 7%, with 65 within 30%. DD-PBE0's was 7%, r²SCAN's 10% and PBEsol's 19%. HSE06's median error in 16 measured quadrupole couplings' sizes was 8%, and 58 of 71 centres had the point group of their source's model. Signs weren't checked, and many of the measured values were read from abstracts or from others' tables. Another 8 measured centres have no finished calculation.", "known_error": "In tests in HSE06 on a few centres, the largest coupling of the atom with the most spin changed by up to 7% in a cell twice as large (5 centres, in SiC, AlN, Si₃N₄ and HfO₂), by up to 3% with a higher cutoff and finer grids (9 centres), and by under 1% when relaxed further (10). In the first two of those tests, weaker couplings changed by up to 11% and 6%. All of those were at the Γ point. For five more centres in smaller cells of InGaZnO₄, In₂O₃ and ZnO, three of them at a mean-value point, the higher cutoff and finer grids changed none by over 4%. In narrower gaps the spin reaches further, and the errors are larger: for Se⁺ in Si, in PBEsol, 512 sites on a mesh changed the nearest Si's coupling by about 20%, and a weaker one by over a factor of two. Each PAW file was tested on a few small radicals or free ions, against all-electron X2C in PySCF in the same functional, with the coupling's operator by our own code. Each isotope below has VASP's error in a for the worst test with s-like spin, and for the worst with pure p or d spin, whose a comes from polarisation alone, where there was such a test. Those errors are percentages of the all-electron HSE06 value, and a positive one lies on the side away from zero. With p or d spin, much of r²SCAN's and PBEsol's difference from HSE06 in a is this error in the core's treatment, so b and the atoms' spins compare the functionals more fairly. The field gradients weren't tested in that way. Quadrupole couplings of B, Zn, Ga, Ge and In may be somewhat off. Searching 61 defects again, with three times the random moves, found a lower state at 7 of their 183 stable charges (4%).", "definitions": "Couplings are for H = S·A·I, with the state's whole spin S, and include the sign of the isotope's magnetic moment. The isotropic part a is the contact term. The axial part b is half of the dipolar principal value of largest size, so an axial tensor has a + 2b along its axis and a − b across it. At g = 2, 28.0 MHz splits a line by 1 mT. Vzz is the electric field gradient's principal value of largest size, and η is |Vxx − Vyy|/|Vzz|. In the methods other than HSE06, b and Vzz are from the principal values whose axes lie nearest to HSE06's. An atom's spin is the net spin, in electrons, of all the space that is nearer to it than to any other atom, so a vacancy's is shared among its neighbours. The parts by angular momentum are those within its PAW sphere, which misses much of a diffuse orbital and can take in some of a neighbour's. Places are in Å from the defect's middle. They and the axes are in the Cartesian frame of the primitive cell below. A small v is a vacancy.", "notes": ["DD-PBE0 gathers the spin more tightly, and has a force of 1.6 eV/Å at this structure. In a host that screens so weakly HSE06 can still spread a hole too far.", "The quadrupole coupling of Al may be somewhat too small, through its PAW file."], "structure_in_HSE06": {"in_words": "One Al lies on a 4-fold site of Si, with 4 O at 1.66 to 1.83 Å. One H lies between the sites, with 1 O at 0.98 Å. Those two atoms are 2.39 Å apart.", "atoms_as_element_x_y_z_spin": ["Al 0.53 0.93 -0.54 -0.01", "H -0.53 -0.93 0.54 0.00", "O -0.56 0.05 0.64 0.00", "O -0.17 2.36 -1.04 0.01", "O 0.87 -0.29 -1.65 0.24", "O 2.10 1.10 0.23 0.59", "O -0.48 -2.95 0.26 0.00"]}, "spin_on_all_atoms_by_element": {"HSE06": {"Al": -0.01, "H": 0.0, "O": 1.03, "Si": -0.02}, "DD-PBE0": {"Al": -0.01, "H": 0.0, "O": 1.03, "Si": -0.01}, "r²SCAN": {"Al": -0.01, "H": 0.0, "O": 1.03, "Si": -0.02}, "PBEsol": {"Al": -0.01, "H": 0.0, "O": 1.02, "Si": -0.01}}, "isotopes": {"²⁷Al": {"I": "5/2", "γ/2π_MHz/T": 11.103, "Q_barn": 0.1466, "natural_abundance_percent": 100.0, "tests_on_radicals": {"with s-like spin": {"all_electron_a_in_HSE06_MHz": 640, "VASP's_error_percent": {"HSE06": -1, "r²SCAN": -5, "PBEsol": 0}}, "with pure p spin": {"all_electron_a_in_HSE06_MHz": -118, "VASP's_error_percent": {"HSE06": 4, "r²SCAN": 11, "PBEsol": -4}}, "VASP's_error_in_b_in_HSE06_percent": 0}}, "¹H": {"I": "1/2", "γ/2π_MHz/T": 42.577, "natural_abundance_percent": 99.9885, "tests_on_radicals": {"with s-like spin": {"all_electron_a_in_HSE06_MHz": 1440, "VASP's_error_percent": {"HSE06": 0, "r²SCAN": 1, "PBEsol": 0}}}}, "¹⁷O": {"I": "5/2", "γ/2π_MHz/T": -5.774, "Q_barn": -0.0256, "natural_abundance_percent": 0.038, "tests_on_radicals": {"with s-like spin": {"all_electron_a_in_HSE06_MHz": -275, "VASP's_error_percent": {"HSE06": 3, "r²SCAN": 15, "PBEsol": 6}}, "with pure p spin": {"all_electron_a_in_HSE06_MHz": -58.8, "VASP's_error_percent": {"HSE06": 5, "r²SCAN": 69, "PBEsol": 19}}, "VASP's_error_in_b_in_HSE06_percent": 2}}, "²⁹Si": {"I": "1/2", "γ/2π_MHz/T": -8.465, "natural_abundance_percent": 4.6832, "tests_on_radicals": {"with s-like spin": {"all_electron_a_in_HSE06_MHz": -416, "VASP's_error_percent": {"HSE06": 1, "r²SCAN": -5, "PBEsol": 2}}, "with pure p spin": {"all_electron_a_in_HSE06_MHz": -145, "VASP's_error_percent": {"HSE06": 3, "r²SCAN": -15, "PBEsol": 8}}, "VASP's_error_in_b_in_HSE06_percent": -1}}}, "about_the_shells": "No symmetry was imposed on the runs. The approximate point group has those of the crystal's operations that keep the nearby atoms within 0.07 Å (0.2 Å in a flexible network, if its bonds match), and the main spins and their couplings within 15%, in HSE06 or on a mesh if one was run. Spins and tensors are averaged over it, since the supercell and its k-point often have less symmetry than the defect. Where they split like nuclei by more than that, the group found is too low. A shell is the nuclei of one element that lie about as far from the defect's middle and whose principal values match within about 5% of the largest, by symmetry or by chance. Its values are their mean, and its place, neighbours and axis are those of one of them. Only the defect's own atoms, those with the most spin and the most strongly coupled are given, and none that lies nearly as close to the defect's image in the next cell. The values are for one frozen structure, whose spin can be gathered on fewer atoms than ESR finds. A real centre that hops or tunnels between like distortions shows their average, and one on another of the host's sites may differ.", "approximate_point_group": "C1", "shells": [{"nucleus": "²⁷Al", "count": 1, "role": "the defect's own", "place_Å": "0.53 0.93 -0.54", "from_the_nearest_atom_with_the_most_spin_Å": 1.76, "neighbours": "4 O at 1.66 to 1.83 Å", "spin_on_each_atom": {"HSE06": -0.013, "DD-PBE0": -0.014, "r²SCAN": -0.011, "PBEsol": -0.006}, "spin_in_its_sphere_in_HSE06": {"s": -0.004, "p": -0.008, "d": -0.002}, "isotropic_a_MHz": {"HSE06": -33.9, "DD-PBE0": -38.2, "r²SCAN": -26.8, "PBEsol": -19.2}, "axial_b_MHz": {"HSE06": 1.03, "DD-PBE0": 1.35, "r²SCAN": 0.6, "PBEsol": 0.54}, "principal_values_in_HSE06_MHz": [-35.4, -34.5, -31.9], "axis_of_b_in_HSE06": "0.70 0.40 0.59", "quadrupole_coupling_eQVzz/h_MHz": {"HSE06": -15.2, "DD-PBE0": -16.1, "r²SCAN": -14.0, "PBEsol": -13.9}, "η_in_HSE06": 0.32}, {"nucleus": "¹H", "count": 1, "role": "the defect's own", "place_Å": "-0.53 -0.93 0.54", "from_the_nearest_atom_with_the_most_spin_Å": 3.33, "neighbours": "1 O at 0.98 Å", "spin_on_each_atom": {"HSE06": -0.001, "DD-PBE0": -0.001, "r²SCAN": -0.001, "PBEsol": -0.001}, "isotropic_a_MHz": {"HSE06": 0.06, "DD-PBE0": 0.08, "r²SCAN": 0.08, "PBEsol": 0.11}, "axial_b_MHz": {"HSE06": 1.45, "DD-PBE0": 1.62, "r²SCAN": 1.2, "PBEsol": 1.04}, "principal_values_in_HSE06_MHz": [2.97, -2.02, -0.76], "axis_of_b_in_HSE06": "0.76 0.49 -0.43"}, {"nucleus": "¹⁷O", "count": 1, "role": "the one with the most spin in HSE06", "place_Å": "2.10 1.10 0.24", "neighbours": "1 Si at 1.67 Å and 1 Al at 1.76 Å", "spin_on_each_atom": {"HSE06": 0.594, "DD-PBE0": 0.776, "r²SCAN": 0.436, "PBEsol": 0.358}, "spin_in_its_sphere_in_HSE06": {"s": 0.009, "p": 0.491}, "isotropic_a_MHz": {"HSE06": -37.8, "DD-PBE0": -58.3, "r²SCAN": -50.3, "PBEsol": -13.0}, "core's_part_of_a_in_HSE06_MHz": 78.2, "axial_b_MHz": {"HSE06": -93.3, "DD-PBE0": -120, "r²SCAN": -68.4, "PBEsol": -54.2}, "principal_values_in_HSE06_MHz": [-224, 56.0, 55.2], "axis_of_b_in_HSE06": "-0.13 0.79 0.60", "quadrupole_coupling_eQVzz/h_MHz": {"HSE06": -9.36, "DD-PBE0": -13.1, "r²SCAN": -5.86, "PBEsol": -4.04}, "η_in_HSE06": 0.81}, {"nucleus": "¹⁷O", "count": 1, "place_Å": "0.87 -0.29 -1.65", "from_the_nearest_atom_with_the_most_spin_Å": 2.65, "neighbours": "1 Si at 1.61 Å and 1 Al at 1.69 Å", "spin_on_each_atom": {"HSE06": 0.244, "DD-PBE0": 0.153, "r²SCAN": 0.226, "PBEsol": 0.202}, "spin_in_its_sphere_in_HSE06": {"s": 0.004, "p": 0.21}, "isotropic_a_MHz": {"HSE06": -15.3, "DD-PBE0": -14.9, "r²SCAN": -24.0, "PBEsol": -6.09}, "core's_part_of_a_in_HSE06_MHz": 33.8, "axial_b_MHz": {"HSE06": -40.3, "DD-PBE0": -26.9, "r²SCAN": -36.4, "PBEsol": -31.2}, "principal_values_in_HSE06_MHz": [-95.8, 25.4, 24.6], "axis_of_b_in_HSE06": "0.78 0.16 0.61", "quadrupole_coupling_eQVzz/h_MHz": {"HSE06": 5.03, "DD-PBE0": 4.12, "r²SCAN": 4.49, "PBEsol": 4.15}, "η_in_HSE06": 0.3}, {"nucleus": "¹⁷O", "count": 1, "place_Å": "3.18 1.68 2.46", "from_the_nearest_atom_with_the_most_spin_Å": 2.54, "neighbours": "2 Si at 1.60 to 1.63 Å", "spin_on_each_atom": {"HSE06": 0.087, "DD-PBE0": 0.06, "r²SCAN": 0.096, "PBEsol": 0.092}, "spin_in_its_sphere_in_HSE06": {"s": 0.002, "p": 0.079}, "isotropic_a_MHz": {"HSE06": -12.7, "DD-PBE0": -15.2, "r²SCAN": -14.9, "PBEsol": -6.66}, "core's_part_of_a_in_HSE06_MHz": 12.9, "axial_b_MHz": {"HSE06": -15.6, "DD-PBE0": -11.6, "r²SCAN": -16.4, "PBEsol": -15.0}, "principal_values_in_HSE06_MHz": [-43.9, 3.04, 2.91], "axis_of_b_in_HSE06": "0.58 -0.40 0.71", "quadrupole_coupling_eQVzz/h_MHz": {"HSE06": -4.77, "DD-PBE0": -5.19, "r²SCAN": -4.35, "PBEsol": -4.33}, "η_in_HSE06": 0.4}, {"nucleus": "²⁹Si", "count": 1, "place_Å": "3.17 0.51 1.37", "from_the_nearest_atom_with_the_most_spin_Å": 1.67, "neighbours": "4 O at 1.59 to 1.67 Å", "spin_on_each_atom": {"HSE06": -0.012, "DD-PBE0": -0.012, "r²SCAN": -0.011, "PBEsol": -0.007}, "spin_in_its_sphere_in_HSE06": {"s": -0.003, "p": -0.008, "d": -0.004}, "isotropic_a_MHz": {"HSE06": 24.4, "DD-PBE0": 28.5, "r²SCAN": 22.4, "PBEsol": 17.4}, "axial_b_MHz": {"HSE06": -0.52, "DD-PBE0": -0.65, "r²SCAN": -0.24, "PBEsol": -0.29}, "principal_values_in_HSE06_MHz": [25.4, 24.4, 23.3]}, {"nucleus": "¹⁷O", "count": 1, "place_Å": "4.55 0.27 0.62", "from_the_nearest_atom_with_the_most_spin_Å": 2.62, "neighbours": "2 Si at 1.59 to 1.63 Å", "spin_on_each_atom": {"HSE06": 0.025, "DD-PBE0": 0.018, "r²SCAN": 0.032, "PBEsol": 0.033}, "spin_in_its_sphere_in_HSE06": {"p": 0.023}, "isotropic_a_MHz": {"HSE06": -0.91, "DD-PBE0": -1.1, "r²SCAN": -2.53, "PBEsol": -0.37}, "core's_part_of_a_in_HSE06_MHz": 3.81, "axial_b_MHz": {"HSE06": -4.8, "DD-PBE0": -3.79, "r²SCAN": -5.78, "PBEsol": -5.62}, "principal_values_in_HSE06_MHz": [-10.5, 4.04, 3.74], "axis_of_b_in_HSE06": "0.72 0.18 0.67", "quadrupole_coupling_eQVzz/h_MHz": {"HSE06": -5.16, "DD-PBE0": -5.3, "r²SCAN": -4.89, "PBEsol": -4.88}, "η_in_HSE06": 0.17}, {"nucleus": "²⁹Si", "count": 1, "place_Å": "1.73 -1.45 -2.36", "from_the_nearest_atom_with_the_most_spin_Å": 3.66, "neighbours": "4 O at 1.60 to 1.61 Å", "spin_on_each_atom": {"HSE06": -0.002, "DD-PBE0": -0.001, "r²SCAN": -0.004, "PBEsol": -0.002}, "spin_in_its_sphere_in_HSE06": {"s": -0.001, "p": -0.003}, "isotropic_a_MHz": {"HSE06": 9.96, "DD-PBE0": 6.9, "r²SCAN": 11.4, "PBEsol": 9.21}, "axial_b_MHz": {"HSE06": -0.44, "DD-PBE0": -0.33, "r²SCAN": -0.38, "PBEsol": -0.4}, "principal_values_in_HSE06_MHz": [10.5, 10.3, 9.07], "axis_of_b_in_HSE06": "-0.14 0.78 0.61"}], "agreement_between_methods": {"about": "Each is against HSE06. The overlap is 1 − Σ|s − s′|/Σ(|s| + |s′|) over all atoms, and is 1 where their spins are the same. The counts and the mean are over the shells above that have a principal value of 5 MHz or more in HSE06, and the mean is of the changes' sizes, in the principal value whose axis lies nearest to that of HSE06's largest.", "DD-PBE0": {"overlap_of_the_atoms'_spins": 0.82, "shells_with_the_same_sign_of_a": "7 of 7", "same_strongest_shell": true, "mean_change_in_the_largest_principal_value_percent": 22}, "r²SCAN": {"overlap_of_the_atoms'_spins": 0.83, "shells_with_the_same_sign_of_a": "7 of 7", "same_strongest_shell": true, "mean_change_in_the_largest_principal_value_percent": 15}, "PBEsol": {"overlap_of_the_atoms'_spins": 0.73, "shells_with_the_same_sign_of_a": "7 of 7", "same_strongest_shell": true, "mean_change_in_the_largest_principal_value_percent": 26}}, "host_crystal": {"space_group": "P3_221", "primitive_cell_Å": ["4.9192 0.0000 0.0000", "-2.4596 4.2602 0.0000", "0.0000 0.0000 5.4160"], "supercell_matrix": [[-2, 1, 0], [-2, -3, 0], [2, 1, 2]], "nearest_image_Å": 13}, "run_times": ["a rough start in PBEsol or PBEsol+U, an HSE06 relaxation, and the couplings in HSE06 and then in the three other methods, in VASP (145 atoms): 6,312 s on 16 vCPUs (AMD EPYC)."]}